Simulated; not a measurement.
{"formula": "ZnS", "space_group": "P6_3mc", "property": "a calculation that gave no result", "of": {"calculation": "a search for hops in a learned potential", "settings": {"ion": "S", "by": "vacancy"}}, "method": {"name": "a search for hops in a learned potential, for the crystal as relaxed in r²SCAN", "program": "UPET 0.3.1, and the DFT code"}, "notes": ["The remaining notes are on the crystal's structure and ground state.", "The gap in r²SCAN is typically 20 to 30% too narrow, by our tests."], "structure": {"cell": {"a": 3.811, "c": 31.137}, "sites": [["Zn", "2a", 0, 0, 0], ["Zn", "2a", 0, 0, 0.2002], ["Zn", "2b", "1/3", "2/3", 0.1001], ["Zn", "2b", "1/3", "2/3", 0.4001], ["Zn", "2b", "1/3", "2/3", 0.8001], ["S", "2a", 0, 0, 0.0749], ["S", "2a", 0, 0, 0.2751], ["S", "2b", "1/3", "2/3", 0.1752], ["S", "2b", "1/3", "2/3", 0.475], ["S", "2b", "1/3", "2/3", 0.8751]], "relaxed_in": "r²SCAN", "starting_structure": "a measured one from the Crystallography Open Database"}, "ground_state": {"method": "r²SCAN", "program": "dft", "energy_above_hull_meV_per_atom": 0, "magnetic_order": "none"}, "notes_on_the_results": {"notes": ["No barrier is given for S by vacancies, since the search in the learned potential failed to reach the saddle of a hop that may decide the barrier, and a second search, in PET-OMat, gave no sound path either. So DFT had no sound path to calculate. The search ran in the learned potential PET-MAD, in a supercell of 80 atoms that repeats every 7.6 Å, with the crystal's lattice held. The vacancy and its saddles were then relaxed again in a cell of 320 atoms (15.2 Å), whose energies are given. The potential has no notion of charge. The vacancy is lowest at S3. It is 0.02 eV higher at S4, 0.02 eV higher at S2, 0.03 eV higher at S1 and 0.04 eV higher at S5. Energies are counted from the vacancy's lowest form. The vacancy's lowest hops are one from S2 to S5, of 3.81 Å, with its saddle at 1.26 eV (2.66 in the smaller cell); one from S3 to S3, of 3.81 Å along a, at 2.00 eV in the smaller cell. A saddle that is given only for the smaller cell couldn't be followed into the larger. Of 10 candidate hops, 2 were followed to a saddle. As the potential relaxes them, without DFT, the hops that it followed to a saddle cross the crystal in the ab plane at 1.26 eV, which fails a check and may be far off. That figure doesn't count as a value. Halfway along, and roughly relaxed by the potential in the smaller cell, one hop whose saddle wasn't reached lies at 1.53 eV. The search broke down there, so that is no result. Its band had its highest image at 5.15 eV when given up, which is no result either. The search was then repeated with PET-OMat as the potential. As the potential relaxes them, without DFT, the hops that it followed to a saddle cross the crystal in the ab plane at 0.59 eV, which fails a check and may be far off. That figure doesn't count as a value. Halfway along, and roughly relaxed by the potential in the smaller cell, one hop whose saddle wasn't reached lies at 1.37 eV (though its saddle is probably over 1.45). The search broke down there, so that is no result. Its band had its highest image at 1.93 eV when given up, which is no result either. Every barrier, place, length and energy here, but the perfect crystal's, comes from structures that the learned potential relaxed and DFT didn't. Fixed settings of the search for hops, unless a run says otherwise: BFGS relaxes the defect's forms to 0.015 eV/Å or for 150 steps, whichever comes first. Each hop is first relaxed halfway along, in up to 5 of the roomiest ways past the atoms in between. Only hops that may bear on a barrier, and a few more, get a band, by one of those ways. Another way gets one only if its middle lies below that band's top, so a lower way can be missed. A band starts with 5 to 9 images between its ends, and has springs of 1 eV/Å² and the improved tangent. FIRE moves it to 0.3 eV/Å or for 25 steps, and then, with its top image climbing and looser limits for the others, to 0.04 eV/Å or for 80 steps. A band that passes a resting place is split there. A top image that hasn't settled is then moved on its own, by BFGS. A hop is given up if its ends relax to other places, if over 0.12 eV/Å is left on its top image, or if an atom jumps over 2.2 Å between images. In a larger cell BFGS relaxes each form and saddle to 0.01 eV/Å or for 110 steps, with a saddle kept from moving along its band. Any band still running 120 minutes into the search is stopped, and so is any relaxation at 180 minutes. Within one search, any second potential only recalculates the energies, with no atom moved, and its figures aren't given here."]}, "run_times": {"this_calculation": ["The learned potential PET-MAD, relaxations and nudged elastic bands for a vacancy's hops, then single points of the smaller cell in PET-OMat (79 atoms, at least 2 paths, minima and saddles relaxed again with 319 atoms): 44 min on 16 vCPUs (AMD EPYC).", "The learned potential PET-OMat, relaxations and nudged elastic bands for a vacancy's hops, then single points of the smaller cell in PET-MAD (79 atoms, at least 7 paths, minima and saddles relaxed again with 319 atoms): 30 min on 16 vCPUs (AMD EPYC).", "Together these used 20 vCPU-hours."]}}